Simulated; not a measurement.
{"formula": "La2Ir3Ga5", "space_group": "Ibam", "property": "plasma frequency and Fermi velocity", "method": {"name": "r²SCAN", "program": "The DFT code and BoltzTraP2 26.3.1", "known_error": "In our tests on 28 metals, its plasma frequencies missed the measured ones by 13% in the median and were mostly too high, most of all in the magnets Fe and FeSn, at 1.7 and 2.6 times the measured."}, "notes": ["BoltzTraP2 interpolated the bands from 268 irreducible k-points. The sums over the Fermi surface are at 300 K, without spin–orbit coupling. The plasma frequency is Drude's, unscreened. All electrons are taken to have one mean free path λ, which isn't calculated. Correlations that make electrons heavier are left out."], "values": {"plasma_frequency_eV": 2.34, "rms_fermi_velocity_1e5_m_per_s": 2.88, "resistivity_times_mean_free_path_1e-16_ohm_m2": 28.3, "lowest_plasma_frequency_eV": 1.93, "highest_plasma_frequency_eV": 2.66, "resistivity_times_mean_free_path_along_best_axis_1e-16_ohm_m2": 22.1, "resistivity_times_mean_free_path_along_worst_axis_1e-16_ohm_m2": 40.0}, "structure": {"cell": {"a": 10.206, "b": 12.706, "c": 5.844}, "sites": [["La", "8j", 0.228, 0.3643, 0], ["Ir", "4a", 0, 0, 0.25], ["Ir", "8j", 0.1009, 0.6455, 0], ["Ga", "4b", 0.5, 0, 0.25], ["Ga", "8g", 0, 0.2106, 0.25], ["Ga", "8j", 0.1635, 0.0936, 0]], "relaxed_in": "r²SCAN", "starting_structure": "a calculated one from the Alexandria database"}, "ground_state": {"method": "r²SCAN", "program": "dft", "energy_above_hull_meV_per_atom": 0, "magnetic_order": "none"}, "notes_on_the_results": {"notes": ["The plasma frequency is 2.66 eV along c, 2.37 along b and 1.93 along a, with a root mean square of 2.34. On their own k-mesh, these sums have 0.48 states per eV and atom at the Fermi level.", "The resistivity times λ is 22.1 × 10⁻¹⁶ Ω m² along c, 27.9 along b and 40.0 along a, with a harmonic mean of 28.3."]}, "run_times": {"this_property": ["r²SCAN single point with band energies, 5 runs (20 atoms, 135 k-points): from 30 s (bands at 51 k-points) to 1.7 min (bands at 268 k-points) on 16 vCPUs, summing to 4.3 min.", "BoltzTraP2, band interpolation and Boltzmann transport, 3 runs (20 atoms, 7 bands): from 3 s (51 irreducible k-points) to 3 s (268 irreducible k-points) on 4 vCPUs (Intel Xeon), summing to 9 s.", "Together these used 70 vCPU-minutes."]}}